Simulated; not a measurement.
{"what": "Modifying a surface, as before an etch: OH replaced by F, on a rearranged form of amorphous Al₂O₃ with OH", "coverage": "6 exchanges in the cell, which is 5.4 per nm²", "series": "The coverage changes, through 1, 2, 4 and 6 in the cell.", "method": "Plane-wave PAW DFT in our DFT code, with a smooth cutoff centred on 570 eV, a Γ-centred 2×2 mesh, a dipole correction, and Gaussian smearing of 0.02 eV, extrapolated to zero. Slabs and gases were relaxed in r²SCAN+rVV10. RPBE, rev-vdW-DF2 and HSE06 are single points on the r²SCAN+rVV10 structures and lattice, and of those only rev-vdW-DF2 has dispersion. The cell keeps the untreated lattice, so a modified layer can be strained. Energies have no zero-point, thermal or spin–orbit terms, and none is a barrier. Each slab's energy had a search for lower electronic states, spin-polarised ones included (a lighter one in HSE06). Each gas is the lowest of a few shapes, in each functional's own lowest spin, which needn't be the measured ground state.", "starting_surface": "Al₃₆H₁₄O₆₁, over 110.9 Å². The slab was cut from a glass that the learned potential PET-MAD-S 1.6 quenched from the melt, and that r²SCAN+rVV10 relaxed to zero stress. Its lower part is held, and carries three split water molecules. That potential placed the water, and annealed the slab, and r²SCAN+rVV10 then chose among several forms. This is one patch of 1.1 nm² of one glass, whose sites differ from each other and from other patches'. All that, and any count in its name, describes the surface as it was first made. A further search with nothing added, on learned potentials and then in DFT, found a rearranged form, which is the start here. Its energy against the first, in eV a cell, is -0.96 in r²SCAN+rVV10, -0.97 in RPBE and -1.06 in rev-vdW-DF2. Back bonds broken: 7 Al–O. New ones: 8 Al–O. It has 2 fewer OH and 1 more H₂O. Some H has gone into the slab, down to 3.5 Å under the first form's top cation. Atoms other than H, N, O, S and halogens that lie over 1.2 Å from the first places that they best match: 1 Al (up to 1.3 Å). A real surface needn't have this form.", "search": "Basin hopping with short anneals, on the learned potentials PET-MAD-XS and PET-MAD-S (1.6), which have no spin, tried 7,468 structures, with the added atoms on the surface, in its bonds and beneath it. From the lowest, 200 more were tried on another learned potential. The lowest from a search that began on the surface as it was first made was a start and a candidate too. The lowest structures with other added elements were also tried here, first on a learned potential. The surface's own atoms could move, but none was added or lost beyond the exchange, which fixes only the net composition. A structure didn't count if a molecule had come off (but for a hydride that hydrogen bonds hold), if two like added atoms had bonded, if one lay among the held atoms, or if it stood over 6 Å above the starting top. DFT calculated 21 of them and relaxed 13, with PET-MAD-S choosing the optimiser's steps. The lowest in this cell needn't be the real surface's form, nor one that it can reach.", "known_errors": "This surface's values haven't been checked against measurements. On elemental metals, r²SCAN+rVV10 overbound 14 measured adatoms by a mean 12% of their bonds (0.41 eV), and RPBE erred by 5%. Against nine measured enthalpies of reactions among main-group gases, the bare electronic energies were off by a mean 2% (0.16 eV) in r²SCAN+rVV10, 8% in RPBE, 5% in rev-vdW-DF2 and 2% in HSE06. Against four of tungsten's fluorides, which also lack spin–orbit coupling, r²SCAN+rVV10 overbound by a mean 7% (0.9 eV). Removal energies haven't been checked against measurements, and aren't etch rates. They can jump by several eV between coverages, with how well the hole heals. Of about 1,600 whose remaining atoms another calculation also reached, a fifth were over 10% lower with the rest in its lowest known form. RPBE's removal energies can be far below the others'. In one test each on Si, TiN and HfO₂, relaxing the slabs in RPBE at its own volume raised them by 1, 5 and 19% (up to 0.65 eV), which closed under a fifth of that difference. A second search, twice as hard and from another seed, ended over 0.05 eV a cell above or below the first in 3 of 78 plain overlayers, and in 33 of 76 rebuilt layers. Those 33 differed by a median 3% of the mean reaction energy (0.04 eV), and four by over 10%. On the same structures and one k-point, VASP differed from our DFT code by a mean 0.7% in both 173 reaction energies (0.01 eV) and 100 removal energies (0.03 eV). Lower structures can still have been missed. A rebuilt layer's shift of levels depends on the structure that its search ended in, which all the methods share. In 76 such layers a second search moved it by a mean 22% (0.24 eV) in r²SCAN+rVV10, and by up to 2 eV, with a change of sign. It moved 78 plain overlayers' shifts by a mean 4%, and seven of those by 0.05 to 0.5 eV.", "lowest_structure_in_r²SCAN+rVV10": "Back bonds broken in the cell, besides those of the atoms that were exchanged: 1. Added atoms that lie beneath a neighbour: 0. Atoms other than H, N, O, S and halogens that lie over 1.2 Å from the starting places that they best match: 2 Al (up to 2.7 Å). New bonds among the surface's own atoms: 3 Al–O. New bonds to the starting surface's terminal groups aren't counted, though those can take part. The starting surface had 1 H₂O more.", "reaction_energies_eV (negative is downhill)": [{"reaction": "OH(surface) + HF(g) → F(surface) + H₂O(g)", "mean_from_the_starting_surface": {"r²SCAN+rVV10": -0.44, "RPBE": -0.4, "rev-vdW-DF2": -0.36, "HSE06": -0.45}, "methods_on_its_sign": "they agree", "mean_from_4_to_6_in_the_cell": {"r²SCAN+rVV10": -0.24, "RPBE": -0.31, "rev-vdW-DF2": -0.21, "HSE06": -0.26}}, {"reaction": "OH(surface) + 1/2 F₂(g) → F(surface) + 1/2 O₂(g) + 1/2 H₂(g)", "mean_from_the_starting_surface": {"r²SCAN+rVV10": -0.76, "RPBE": -0.73, "rev-vdW-DF2": -0.65, "HSE06": -0.75}, "methods_on_its_sign": "they agree"}], "taking_off_an_atom": {"about": "The energy to take one atom of the surface into the gas, alone or with ligands from within 5 Å. PET-MAD-S ranked up to 12 unlike atoms that have enough within that reach, mostly with only their own and the nearest others, and DFT relaxed what the easiest of those left behind. That had no further search, so each value is an upper bound on its reaction's energy in this cell. A lone atom was taken from a modified site. Bonds and moves are net changes, since a like atom can drop into the hole. Only these products were tried.", "from_this_surface": [{"leaves_as": "AlF₃(g)", "its_unpaired_electrons_in_r²SCAN+rVV10": 0, "energy_eV": {"r²SCAN+rVV10": 4.05, "RPBE": 1.89, "rev-vdW-DF2": 3.37, "HSE06": 3.19}, "methods_on_the_sign": "they agree", "bonds_cut": {"Al–O": 2, "Al–F": 4}, "net_bonds_gained_by_the_rest": {"Al–F": 1, "Al–O": -1}, "its_ligands": "It had 3 of its 3 ligands, but by the net change it left 1 of those behind, and took 1 from other atoms.", "atoms_tried": 12, "largest_move_of_the_rest_Å": 2.21}]}, "the_modified_layer": {"about": "All in r²SCAN+rVV10, as means over each group. For the surface's own atoms, two numbers are the values before and after the modification. Bonds are judged by distance. A back bond joins two of the starting surface's atoms, other than H and terminal groups, and counts as broken once it's 25% longer or another atom has gone into it. ICOHP (more negative for a stronger covalent bond, and not a bond energy) and the bond order ICOBI come from our DFT code's own, still provisional projection, and compare only between bonds of the same elements. Bader's charges are left out where their basins are in doubt. Löwdin's depend on the projection, and show only trends.", "added_atoms": [{"atoms": "3 F, bonded to 1 Al", "height_over_those_Å": 0.76, "Bader_charge_e": -0.88, "Löwdin_charge_e": -0.53, "F–Al": {"length_Å": 1.684, "range_Å": [1.66, 1.71], "ICOHP_eV": -7.16, "ICOBI": 0.57}}, {"atoms": "3 F, bonded to 2 Al", "height_over_those_Å": 1.01, "Bader_charge_e": -0.91, "Löwdin_charge_e": -0.47, "F–Al": {"length_Å": 1.843, "range_Å": [1.75, 1.99], "ICOHP_eV": -4.87, "ICOBI": 0.36}}], "lowest_and_highest_added_atom_over_the_starting_top_Å": [-2.58, -1.18], "mean_distance_to_the_nearest_like_added_atom_Å": {"F": 2.76}, "the_surface's_atoms": [{"atoms": "4 Al, bonded to 1 F of the added atoms", "rise_Å": -0.18, "Bader_charge_e": [2.58, 2.59], "change_of_Löwdin_charge_e": 0.05, "back_bonds_an_atom": {"before": 4.5, "kept": 3.5, "lost_in_the_exchange": 1.0, "new": {"O": 0.2}}, "kept_back_bonds": {"to": "O", "length_Å": [1.832, 1.819], "ICOHP_eV": [-5.59, -5.59], "ICOBI": [0.516, 0.51]}}, {"atoms": "1 Al, bonded to 2 F of the added atoms", "rise_Å": 0.28, "Bader_charge_e": [2.57, 2.6], "change_of_Löwdin_charge_e": 0.15, "back_bonds_an_atom": {"before": 3.0, "kept": 1.0, "broken": 1.0, "lost_in_the_exchange": 1.0, "new": {"O": 1.0}}, "kept_back_bonds": {"to": "O", "length_Å": [1.805, 1.773], "ICOHP_eV": [-6.1, -5.67], "ICOBI": [0.61, 0.515]}}, {"atoms": "1 Al, bonded to 3 F of the added atoms", "rise_Å": -0.94, "Bader_charge_e": [2.58, 2.62], "change_of_Löwdin_charge_e": 0.08, "back_bonds_an_atom": {"before": 3.0, "kept": 1.0, "lost_in_the_exchange": 2.0, "new": {"O": 1.0}}, "kept_back_bonds": {"to": "O", "length_Å": [1.739, 1.768], "ICOHP_eV": [-6.11, -6.01], "ICOBI": [0.572, 0.521]}}], "broken_back_bonds_in_the_cell": 1}, "levels_eV": {"about": "The edges are the highest filled and lowest empty levels on the mesh, from the vacuum over the top face. The whole slab's are often states of its untreated back, so the upper half's take only levels with a third or more of their weight above about the starting slab's middle, and can jump by 1 eV or more as a level crosses that share. They are a thin slab's, which may be surface states, and aren't the bulk's ionisation energy or electron affinity.", "edges": {"r²SCAN+rVV10": {"before": {"whole_slab": [-5.89, -1.68], "upper_half": [-5.89, -1.68]}, "after": {"whole_slab": [-7.43, -3.09], "upper_half": [-7.43, -2.28]}}, "HSE06": {"before": {"whole_slab": [-6.72, -1.47], "upper_half": [-6.72, -1.47]}, "after": {"whole_slab": [-8.31, -2.89], "upper_half": [-8.31, -2.2]}}}, "rise_of_the_vacuum_level_over_the_held_atoms'_potential": {"r²SCAN+rVV10": 1.64, "RPBE": 1.58, "rev-vdW-DF2": 1.59, "HSE06": 1.69}}, "other_structures": {"others_that_r²SCAN+rVV10_relaxed_to_within_0.01_to_0.2_eV_a_cell": 1, "some_with_other_sites_or_bonds (which needn't be the next lowest)": [{"r²SCAN+rVV10_energy_above_this_one_eV_a_cell": 0.28, "added_atoms": "4 F bonded to 2 Al; 2 F bonded to 1 Al. Broken bonds of the surface's own: 2. New ones: 2."}, {"r²SCAN+rVV10_energy_above_this_one_eV_a_cell": 0.52, "added_atoms": "3 F bonded to 1 Al; 3 F bonded to 2 Al. Broken bonds of the surface's own: 0. New ones: 2."}]}, "structure": {"about": "Relaxed in r²SCAN+rVV10, in Cartesian Å, and without its 57 deepest atoms.", "cell": [[10.363, 0.0, 0.0], [-0.074, 10.699, 0.0], [0.0, 0.0, 31.0]], "added": ["F 9.06 9.21 12.50", "F 1.12 0.07 12.46", "F 8.18 4.15 11.85", "F 6.40 2.48 11.77", "F 8.23 0.88 11.67", "F 3.01 3.89 11.10"], "others": ["H 8.67 7.48 12.36", "O 8.81 6.70 11.79", "Al 0.04 9.75 11.63", "H 7.00 10.55 11.16", "Al 8.03 2.49 11.12", "O 0.83 8.22 11.09", "O 3.57 9.56 11.06", "Al 7.52 5.65 11.05", "O 5.90 4.74 10.86", "O 3.35 6.60 10.84", "O 6.38 7.14 10.82", "Al 2.57 8.24 10.69", "O 6.31 10.02 10.68", "O 0.60 5.50 10.63", "O 4.44 1.72 10.53", "Al 4.73 0.00 10.44", "O 9.64 2.74 10.42", "Al 9.91 7.05 10.32", "Al 5.01 6.15 10.30", "Al 2.26 5.23 10.27", "Al 5.57 3.11 10.16", "O 10.11 10.63 10.11", "Al 6.91 8.49 9.90", "O 8.64 8.50 9.70", "Al 3.03 2.52 9.67", "Al 0.43 1.59 9.64", "Al 10.14 4.27 9.63", "O 8.61 5.57 9.60", "O 7.18 2.57 9.45", "O 2.15 0.95 9.40", "O 1.39 3.25 9.34", "O 2.41 8.55 8.90", "O 4.28 3.53 8.88", "Al 9.13 9.95 8.78", "O 5.20 5.94 8.61", "O 4.50 10.49 8.57", "O 2.46 5.66 8.56", "O 0.04 7.03 8.52", "Al 2.71 10.26 8.50", "O 7.58 0.06 8.29", "O 6.25 8.38 8.21", "O 9.75 1.34 8.16"]}, "run_times": ["r²SCAN+rVV10 relaxation of the starting surface in our DFT code, with other functionals' single points, 2 runs (111 atoms): 386 to 789 s each on 16 vCPUs (AMD EPYC, Intel Xeon).", "r²SCAN+rVV10 relaxations of a gas in our DFT code, with other functionals' single points, 6 runs (2 to 4 atoms): 29 to 1,851 s each on 8 vCPUs (AMD EPYC).", "r²SCAN+rVV10 relaxations with the treatment undone, in our DFT code (111 atoms): 405 s on 16 vCPUs (Intel Xeon 6975P-C).", "HSE06 single points in our DFT code, from r²SCAN+rVV10's states, 2 runs (105 to 111 atoms): 566 to 1,531 s each on 32 vCPUs (AMD EPYC 9755, Intel Xeon).", "basin hopping on the learned potentials PET-MAD-XS and PET-MAD-S (1.6), 2 runs (105 atoms): 2,360 to 2,515 s each on 16 vCPUs (AMD EPYC).", "random changes to structures, with no calculation: 7 s on 4 vCPUs (Intel Xeon).", "relaxations with a learned potential, and not DFT, 2 runs (105 atoms): 4 to 24 s each on one shared H100.", "r²SCAN+rVV10 relaxations of a coverage's candidates in our DFT code, with other functionals' single points (105 atoms): 1,116 s on 16 vCPUs (AMD EPYC).", "r²SCAN+rVV10 relaxations of the surfaces that products leave behind, in our DFT code, with other functionals' single points (101 atoms): 321 s on 16 vCPUs (AMD EPYC)."]}